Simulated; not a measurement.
{"title": "C₂H₅* → H* + C₂H₄(g), at two bonded surface atoms (In–C₂H₅ and bare Sb) on InSb(110)", "sort": "β-hydride elimination", "process": "epitaxy on InSb from the vapour, or its doping, pretreatment or contamination", "equation": "C₂H₅* → H* + C₂H₄(g)", "surface": "InSb(110): unreconstructed, and the face of cleavage rather than the usual one of growth. It is clean but for the reacting site. The site is two bonded surface atoms (In and Sb), of which the first bears C₂H₅ and the second nothing. In the equation, * marks a group on the surface.", "series": [{"series": "β-hydride elimination, as the crystal changes (reaction: C₂H₅* → H* + C₂H₄(g); face: (110); cover of the other sites: none; site: two bonded surface atoms; other atom's group: nothing)", "what_changes": "the crystal", "here": "InSb, at two bonded surface atoms (In–C₂H₅ and bare Sb)"}, {"series": "β-hydride elimination, as the reaction changes (crystal: InSb; face: (110); cover of the other sites: none; site: two bonded surface atoms; other atom's group: nothing)", "what_changes": "the reaction", "here": "C₂H₅* → H* + C₂H₄(g), at two bonded surface atoms (In–C₂H₅ and bare Sb)"}], "method": {"slab": "The slab has 5 atomic layers, and was built at the bulk's r²SCAN+rVV10 lattice constants. Its lowest layer is held, as is the underside's ending of H. The top's reconstruction and cover were chosen, and weren't tested against others. For this record DFT relaxed all but the 24 held atoms of the slab's 79 (In₃₀Sb₃₀C₂H₁₇), in a periodic cell of 13.83 by 13.04 Å at 90° (1.80 nm²) that is 27.5 Å high.", "dft": "Plane-wave PAW DFT in our DFT code, with a cutoff of 510 eV (around which the plane waves fade out), a 2×2 mesh of k-points shifted from Γ by 0.5 and 0.5 of a step, Gaussian smearing of 0.02 eV and a dipole correction. Each gas is one molecule in a box, at the same cutoff. Structures were converged on r²SCAN+rVV10's own forces, to 0.03 eV/Å unless a doubt says otherwise, by our optimiser, in which a learned potential only chooses the next point. Each energy is then a single point with a search for lower electronic states, magnetic ones included. The values in HSE06-D3(BJ), rev-vdW-DF2 and RPBE are such single points on r²SCAN+rVV10's structures, and not those methods' own minima or saddles. RPBE has no dispersion term, so can put a state that dispersion binds, as it does a large adsorbed molecule, far too high.", "search": "Paths were searched with the potential PET-MAD (PET-MAD-S 1.6, learned from r²SCAN without spin), with D3(BJ) added. From 4 choices of reacting atoms it relaxed 100 poses with the bonds half made, tried to climb from 12 of them to saddles, and drove the bonds from 10 other starts, and found 8 paths, repeats included. The choices were of these sorts: the group's β H atom goes to the In atom that bore the alkyl; the group's β H atom goes to a surface Sb atom that is bonded to its site; the group's β H atom goes to a surface Sb atom that is three or more bonds from its site. 4 of the lowest paths were then tried in DFT. The record gives one that runs downhill from the gas if there is one, and otherwise the lowest, preferring those without side reactions. Each saddle has a negative curvature in DFT, and was followed down on both sides. A lower path, or another reaction altogether, may exist.", "zero_point_terms": "They are harmonic, from the vibrations of 15 atoms at and around the reacting bonds, with all the others held. Each is for r²SCAN+rVV10's own states, and needn't suit a method whose value is between others.", "warnings": "The optimiser's points go through the program's interface for dynamics, which can warn of a trajectory's energy whenever the search jumps to an unrelated structure. A real change of electronic state at a given structure shows against its single point, and is then listed as a doubt."}, "known_errors": ["Too few measurements were found to check this sort of step. Against 2 barriers to ethylene's leaving from ethyl groups on Si(001), with and without Ge, with zero-point terms added and the lowest of our mechanisms for each, r²SCAN+rVV10 was off by 0.06 eV on average (3% of their mean size), and too high in 1. On the same structures the error was 0.17 eV (9%) in HSE06-D3(BJ), 0.16 eV (8%) in rev-vdW-DF2, 0.59 eV (31%) in RPBE. Both references rest on desorption peaks with an assumed prefactor, and are uncertain by about 15%.", "In 94 random steps of this kind, a second search with two to four times the tries found a path more than 0.1 eV lower, or one with no barrier, in 6, where barriers averaged 1.0 eV. Six slower ones hadn't ended, and neither search can find a mechanism that wasn't among its routes.", "On our structures, mostly of non-metals, VASP's single points repeated 133 of r²SCAN+rVV10's barriers to 0.008 eV on average (1% of their mean size), and 159 reaction energies to 0.012 eV (1%). A finer k-mesh moved such values by under 0.01 eV on average (under 1%), and by 0.17 eV at most.", "Energies are electronic ones, extrapolated to no smearing, with no zero-point, thermal or entropy terms and no spin–orbit coupling. They hold for this slab and coverage, and the slab's size wasn't varied for this case."], "reacting_bonds": {"site_and_mechanism": "the group's β H atom goes to a surface Sb atom that is three or more bonds from its site", "bonds_to_form": ["H75–Sb10"], "bonds_to_break": ["C74–H75"], "bonds_free_to_break_or_stay": ["In8–C74", "In8–C73"]}, "outcome": "One saddle was found on the path. The path's largest rise is from the surface before the step to the products apart.", "values": [{"quantity": "barrier", "definition": "The energy of the saddle less that of the surface before the step.", "eV": {"r²SCAN+rVV10": 1.59, "HSE06-D3(BJ)": 1.67, "rev-vdW-DF2": 1.52, "RPBE": 1.71}, "agreement": "The slab's 3 methods with dispersion span 0.15 eV, or 9% of r²SCAN+rVV10's value.", "zero_point_term_to_add_eV": {"r²SCAN+rVV10": -0.2}}, {"quantity": "reverse barrier", "definition": "The energy of the saddle less that of the path's end.", "eV": {"r²SCAN+rVV10": 0.09, "HSE06-D3(BJ)": 0.09, "rev-vdW-DF2": 0.17, "RPBE": 0.27}, "agreement": "The slab's 3 methods with dispersion span 0.08 eV.", "zero_point_term_to_add_eV": {"r²SCAN+rVV10": -0.01}}, {"quantity": "largest rise", "definition": "Each method's own largest rise from one state to a later one, between the reactants and the products, among the states that it calculated. In r²SCAN+rVV10 it's from the surface before the step to the products apart.", "eV": {"r²SCAN+rVV10": 1.71, "HSE06-D3(BJ)": 1.82, "rev-vdW-DF2": 1.52, "RPBE": 1.71}, "agreement": "The slab's 3 methods with dispersion span 0.30 eV, or 18% of r²SCAN+rVV10's value.", "zero_point_term_to_add_eV": {"r²SCAN+rVV10": -0.19}}, {"quantity": "reaction energy", "definition": "The energy of the products apart less that of the surface before the step. It's negative where the step releases energy. The surface after was relaxed from this path's end, and may not be in its lowest form.", "eV": {"r²SCAN+rVV10": 1.71, "HSE06-D3(BJ)": 1.82, "rev-vdW-DF2": 1.45, "RPBE": 1.07}, "agreement": "The slab's 3 methods with dispersion agree on the sign, and span 0.37 eV, or 22% of r²SCAN+rVV10's value. RPBE, without dispersion, has the same sign as r²SCAN+rVV10.", "zero_point_term_to_add_eV": {"r²SCAN+rVV10": -0.19}}, {"quantity": "reaction energy to the lowest product found", "definition": "The same equation's energy, to the lowest product of a separate search over sites and conformers, which a learned potential proposed and DFT relaxed. No path to that product was calculated. This case's series take this value. Its route or site, before it relaxed: the group's β H atom goes to a surface Sb atom that is three or more bonds from its site. In it In8 is bonded to Sb20, Sb4 and Sb5; Sb10 is bonded to H75, In2, In22 and In1; H75 is bonded to Sb10.", "eV": {"r²SCAN+rVV10": 1.38, "HSE06-D3(BJ)": 1.46, "rev-vdW-DF2": 1.17, "RPBE": 0.79}, "agreement": "The slab's 3 methods with dispersion agree on the sign, and span 0.29 eV, or 21% of r²SCAN+rVV10's value. RPBE, without dispersion, has the same sign as r²SCAN+rVV10."}, {"quantity": "reaction energy before anything leaves", "definition": "The energy of the path's end less that of the surface before the step.", "eV": {"r²SCAN+rVV10": 1.5, "HSE06-D3(BJ)": 1.58, "rev-vdW-DF2": 1.35, "RPBE": 1.44}, "agreement": "The slab's 3 methods with dispersion agree on the sign, and span 0.23 eV, or 15% of r²SCAN+rVV10's value. RPBE, without dispersion, has the same sign as r²SCAN+rVV10.", "zero_point_term_to_add_eV": {"r²SCAN+rVV10": -0.19}}, {"quantity": "desorption energy of what leaves", "definition": "The energy of the products apart less that of the path's end. It includes the surface's relaxation afterwards, and no barrier to it was searched for.", "eV": {"r²SCAN+rVV10": 0.21, "HSE06-D3(BJ)": 0.24, "rev-vdW-DF2": 0.1, "RPBE": -0.36}, "agreement": "The slab's 3 methods with dispersion agree on the sign, and span 0.14 eV, or 67% of r²SCAN+rVV10's value. RPBE, without dispersion, has the opposite sign to r²SCAN+rVV10.", "zero_point_term_to_add_eV": {"r²SCAN+rVV10": -0.01}}], "rate_constants": {"about": "log₁₀ of rates in s⁻¹ over one saddle at one site, by harmonic transition-state theory. Each takes its method's energies, and r²SCAN+rVV10's quantum vibrations of the atoms that the zero-point terms cover, with those under 50 cm⁻¹ raised to that. The spread is that of the methods with dispersion. It isn't the whole error, since tunnelling, other paths, anharmonic motion and the other atoms' entropy are left out. None is given where a barrier is too low for the theory, or from a molecule that the method binds by under 3kT. They haven't been checked against measurements, and aren't rates of growth or etching.", "tables": [{"of": "From the surface before the step over the saddle. The products lie above this saddle, so the whole step can be far slower.", "rates": [{"celsius": 300, "log10_per_second": {"r²SCAN+rVV10": 0.1, "HSE06-D3(BJ)": -0.6, "rev-vdW-DF2": 0.8, "RPBE": -0.9}, "spread_in_decades": 1.4}, {"celsius": 400, "log10_per_second": {"r²SCAN+rVV10": 2.0, "HSE06-D3(BJ)": 1.4, "rev-vdW-DF2": 2.5, "RPBE": 1.1}, "spread_in_decades": 1.1}, {"celsius": 500, "log10_per_second": {"r²SCAN+rVV10": 3.4, "HSE06-D3(BJ)": 2.9, "rev-vdW-DF2": 3.9, "RPBE": 2.6}, "spread_in_decades": 1.0}]}, {"of": "Backwards from the path's end over the saddle. The molecule can desorb instead, so this doesn't rank gases by how readily they react.", "rates": [{"celsius": 300, "log10_per_second": {"r²SCAN+rVV10": 10.9, "HSE06-D3(BJ)": 10.9, "rev-vdW-DF2": null, "RPBE": null}}, {"celsius": 400, "log10_per_second": {"r²SCAN+rVV10": 11.0, "HSE06-D3(BJ)": 11.0, "rev-vdW-DF2": null, "RPBE": null}}, {"celsius": 500, "log10_per_second": {"r²SCAN+rVV10": 11.1, "HSE06-D3(BJ)": 11.1, "rev-vdW-DF2": null, "RPBE": null}}]}]}, "notes": ["The search met a form of the surface 0.12 eV below the one that it began from, and energies count from the lower. A state that doesn't share that form may be too high by about as much."], "states": {"about": "All of these are r²SCAN+rVV10's, unless a key names another method. An atom's number is its place in the cell, and a bonded neighbour is any atom within about 1.3 times the sum of the covalent radii, which at a saddle can be a mere contact. Energies count from the surface before the step, with any arriving gas far away. An imaginary wavenumber is from DFT's curvature along a direction that the optimiser's model gave, so its size is a lower limit. Stiff vibrations are the harmonic ones above 1300 cm⁻¹, of the atoms around the reacting bonds alone. Atoms' moments are Hirshfeld's. A slab's gap and edges are those of the whole thin slab at its k-points, surface states and underside included, so they aren't the material's own. Those points omit Γ, so they can overstate even the slab's gap, and serve only to compare states. Where a molecule has no bound empty level, its LUMO is a state of its box. The dipole is the whole cell's, and is positive where its positive end is on top.", "in_order": [{"state": "the surface before the step", "is": "a minimum", "energy_eV": 0.0, "lengths_Å": {"H75–Sb10": 4.12, "C74–H75": 1.1, "In8–C74": 3.14, "In8–C73": 2.2}, "bonded_neighbours_Å": {"In8": "C73 2.20, Sb5 2.82, Sb20 2.86, Sb4 2.95", "Sb10": "In1 2.81, In2 2.81, In22 2.85", "C73": "H78 1.09, H79 1.09, C74 1.52, In8 2.20", "C74": "H76 1.09, H77 1.09, H75 1.10, C73 1.52", "H75": "C74 1.10"}, "bader_charges_e": {"In8": 0.73, "Sb10": -0.41, "C73": -0.3, "C74": 0.05, "H75": -0.01}, "moments_muB": {"cell": 1.0, "Sb4": 0.64}, "gap_eV": {"r²SCAN+rVV10": 0.55, "HSE06-D3(BJ)": 0.84}, "band_edges_from_the_vacuum_eV": {"r²SCAN+rVV10": {"highest_filled": -4.95, "lowest_empty": -4.4}, "HSE06-D3(BJ)": {"highest_filled": -5.08, "lowest_empty": -4.24}}, "dipole_e_Å": 0.3}, {"state": "the path's start", "is": "a minimum", "energy_eV": 0.0, "lengths_Å": {"H75–Sb10": 4.15, "C74–H75": 1.1, "In8–C74": 3.14, "In8–C73": 2.2}}, {"state": "the saddle", "is": "a saddle", "energy_eV": 1.59, "lengths_Å": {"H75–Sb10": 1.76, "C74–H75": 2.03, "In8–C74": 3.01, "In8–C73": 2.36}, "angles_deg": {"C74–H75–Sb10": 144}, "imaginary_wavenumber_per_cm": 229, "stiff_vibrations_per_cm": [1418, 1446, 1493, 3042, 3103, 3145, 3192], "bonded_neighbours_Å": {"In8": "C73 2.36, Sb4 2.86, Sb5 2.88, Sb20 2.89", "Sb10": "H75 1.76, In2 2.84, In1 2.85, In22 2.89", "C73": "H78 1.09, H79 1.09, C74 1.42, In8 2.36", "C74": "H77 1.08, H76 1.09, C73 1.42", "H75": "Sb10 1.76"}, "bader_charges_e": {"In8": 0.63, "Sb10": -0.19, "C73": -0.23, "C74": -0.1, "H75": -0.18}, "moments_muB": {"cell": 1.0, "C74": 0.37}, "gap_eV": {"r²SCAN+rVV10": 0.56, "HSE06-D3(BJ)": 0.82}, "dipole_e_Å": 0.36}, {"state": "the path's end", "is": "a minimum", "energy_eV": 1.5, "lengths_Å": {"H75–Sb10": 1.7, "C74–H75": 2.91, "In8–C74": 3.12, "In8–C73": 2.48}, "stiff_vibrations_per_cm": [1448, 1523, 1948, 3087, 3126, 3168, 3219], "bonded_neighbours_Å": {"In8": "C73 2.48, Sb4 2.86, Sb20 2.89, Sb5 2.90", "Sb10": "H75 1.70, In2 2.86, In1 2.86, In22 2.88", "C73": "H78 1.09, H79 1.09, C74 1.38, In8 2.48", "C74": "H77 1.08, H76 1.08, C73 1.38", "H75": "Sb10 1.70"}, "bader_charges_e": {"In8": 0.57, "Sb10": -0.13, "C73": -0.19, "C74": -0.08, "H75": -0.27}, "moments_muB": {"cell": 1.0, "C74": 0.33, "In8": 0.15}, "gap_eV": {"r²SCAN+rVV10": 0.28, "HSE06-D3(BJ)": 0.46}, "dipole_e_Å": 0.37}, {"state": "the surface after the step", "is": "a minimum", "lengths_Å": {"H75–Sb10": 1.7}, "stiff_vibrations_per_cm": [1943], "bonded_neighbours_Å": {"In8": "Sb5 2.88, Sb4 2.89, Sb20 2.89", "Sb10": "H75 1.70, In1 2.86, In2 2.86, In22 2.88", "H75": "Sb10 1.70"}, "bader_charges_e": {"In8": 0.33, "Sb10": -0.12, "H75": -0.27}, "moments_muB": {"cell": 1.0, "In8": 0.44}, "gap_eV": {"r²SCAN+rVV10": 0.55, "HSE06-D3(BJ)": 0.73}, "band_edges_from_the_vacuum_eV": {"r²SCAN+rVV10": {"highest_filled": -4.11, "lowest_empty": -3.56}, "HSE06-D3(BJ)": {"highest_filled": -4.1, "lowest_empty": -3.37}}, "dipole_e_Å": 0.29}, {"state": "the leaving gas", "is": "a molecule of C₂H₄", "stiff_vibrations_per_cm": [1384, 1473, 1684, 3122, 3139, 3197, 3226], "bonded_neighbours_Å": {"C73": "H78 1.08, H79 1.08, C74 1.32", "C74": "H76 1.08, H77 1.08, C73 1.32"}, "bader_charges_e": {"C73": -0.03, "C74": -0.03}, "homo_lumo_gap_eV": {"r²SCAN+rVV10": 6.24, "HSE06-D3(BJ)": 7.1}}]}, "structures": {"about": "Positions in Å of the reacting groups and the atoms that hold them, with the vacuum along +z. The slab is periodic in its plane, so two bonded atoms may be printed a cell apart. The minima and saddles are r²SCAN+rVV10's.", "the path's start": "In1 0.01 12.44 16.08; In2 4.62 12.44 16.10; Sb4 2.43 4.92 16.52; Sb5 6.95 4.52 16.98; In8 4.93 6.47 16.82; Sb10 2.31 11.08 16.92; Sb20 4.60 7.95 14.39; In22 2.37 9.69 14.44; C73 4.56 7.79 18.54; C74 3.17 7.66 19.14; H75 3.03 8.36 19.97; H76 2.39 7.88 18.41; H77 2.98 6.65 19.52; H78 5.34 7.57 19.27; H79 4.74 8.81 18.17", "the saddle": "In1 -0.24 12.56 16.05; In2 4.89 12.58 16.07; Sb4 2.31 4.47 16.98; Sb5 6.89 4.56 17.00; In8 4.56 6.21 16.70; Sb10 2.33 11.42 16.52; Sb20 4.61 7.92 14.38; In22 2.38 9.63 14.26; C73 4.13 8.06 18.10; C74 2.72 8.18 18.04; H75 2.37 10.16 17.74; H76 2.21 8.27 17.09; H77 2.11 7.83 18.86; H78 4.58 7.93 19.08; H79 4.70 8.75 17.47", "the path's end": "In1 -0.29 12.64 16.04; In2 4.94 12.63 16.04; Sb4 2.28 4.41 16.98; Sb5 6.89 4.52 17.00; In8 4.52 6.16 16.72; Sb10 2.32 11.52 16.37; Sb20 4.62 7.93 14.43; In22 2.36 9.57 14.24; C73 4.03 7.86 18.46; C74 2.66 7.78 18.63; H75 2.32 10.54 17.76; H76 1.97 8.33 17.99; H77 2.22 7.10 19.35; H78 4.68 7.46 19.23; H79 4.44 8.69 17.89"}, "run_times": ["relaxations with the learned potential PET-MAD and D3(BJ) (79 atoms): 64 s on 8 vCPUs (Intel Xeon).", "search for the step's paths with the learned potential PET-MAD and D3(BJ) (79 atoms): 1,931 s on 16 vCPUs (Intel Xeon).", "r²SCAN+rVV10 relaxation in our DFT code, with the learned potential PET-MAD choosing the steps, 5 runs (73 to 79 atoms): 346 to 2,146 s each on 16 vCPUs (Intel Xeon).", "r²SCAN+rVV10 single point in our DFT code, with a search for lower electronic states, 8 runs (73 to 79 atoms): 188 to 850 s each on 16 vCPUs (AMD EPYC, Intel Xeon).", "r²SCAN+rVV10 search for saddles and their ends in our DFT code, with the learned potential PET-MAD choosing the steps (79 atoms): 7,398 s on 16 vCPUs (AMD EPYC).", "search for the lowest product with the learned potential PET-MAD and D3(BJ) (79 atoms): 139 s on 16 vCPUs (Intel Xeon).", "r²SCAN+rVV10 relaxation of a molecule in our DFT code, with the learned potential PET-MAD choosing the steps (6 atoms): 48 s on 8 vCPUs (Intel Xeon).", "r²SCAN+rVV10 single point of a molecule in our DFT code, with a search for lower electronic states (6 atoms): 65 s on 8 vCPUs (Intel Xeon).", "rev-vdW-DF2 single point in our DFT code, with a search for lower electronic states, 2 runs (73 to 79 atoms): 142 to 186 s each on 16 vCPUs (AMD EPYC, Intel Xeon).", "RPBE single point in our DFT code, with a search for lower electronic states, 2 runs (73 to 79 atoms): 305 to 385 s each on 16 vCPUs (AMD EPYC, Intel Xeon).", "HSE06-D3(BJ) single point in our DFT code, with a search for lower electronic states (73 atoms): 655 s on 32 vCPUs (AMD EPYC).", "rev-vdW-DF2 single point of a molecule in our DFT code, with a search for lower electronic states (6 atoms): 35 s on 8 vCPUs (Intel Xeon).", "RPBE single point of a molecule in our DFT code, with a search for lower electronic states (6 atoms): 17 s on 8 vCPUs (Intel Xeon).", "HSE06-D3(BJ) single point of a molecule in our DFT code, with a search for lower electronic states (6 atoms): 35 s on 8 vCPUs (Intel Xeon).", "HSE06-D3(BJ) single point in our DFT code, with a search for lower electronic states (79 atoms): 28 s on one H100.", "rev-vdW-DF2 single points on 3 structures in our DFT code, with a search for lower electronic states (79 atoms): 365 s on 16 vCPUs (AMD EPYC).", "RPBE single points on 3 structures in our DFT code, with a search for lower electronic states (79 atoms): 348 s on 16 vCPUs (AMD EPYC).", "HSE06-D3(BJ) single points on 3 structures in our DFT code, with a search for lower electronic states (79 atoms): 82 s on one H100.", "r²SCAN+rVV10 force constants by finite differences in our DFT code, 4 runs (73 to 79 atoms): 3,422 to 7,699 s each on 16 vCPUs (AMD EPYC, Intel Xeon).", "r²SCAN+rVV10 force constants by finite differences in our DFT code (6 atoms): 236 s on 8 vCPUs (Intel Xeon)."]}